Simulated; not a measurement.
{"formula": "ScTi2Ru", "space_group": "Immm", "property": "electric field gradients and quadrupole couplings", "method": {"name": "r²SCAN", "program": "dft", "known_error": "In our tests on 74 crystals, 83 quadrupole couplings of various elements lay typically 10% from the measured ones, and within 25% four times in five, though small ones can be far off."}, "notes": ["The gradients are for atoms at rest. Vzz is the tensor's principal value of largest size. A coupling is the size of eQVzz/h, for the isotope's tabulated quadrupole moment Q (Stone, IAEA, INDC(NDS)-0833, 2021)."], "caution": "Some of these results are doubtful; see the notes after them.", "structure": {"cell": {"a": 3.153, "b": 4.652, "c": 9.393}, "sites": [["Sc", "2a", 0, 0, 0], ["Ti", "4j", 0.5, 0, 0.2852], ["Ru", "2c", 0.5, 0.5, 0]], "relaxed_in": "r²SCAN", "starting_structure": "a calculated one from the Alexandria database"}, "values": {"sites": {"Sc": {"Vzz_1e21_V_per_m2": -3.24, "asymmetry": 0.64, "Vzz_axis": "along b", "isotope": "45Sc", "quadrupole_coupling_size_MHz": 17.3, "highest_NQR_line_MHz": 3.53}, "Ti": {"Vzz_1e21_V_per_m2": 2.87, "asymmetry": 0.73, "isotope": "49Ti", "quadrupole_coupling_size_MHz": 17.1, "highest_NQR_line_MHz": 3.46}, "Ru": {"Vzz_1e21_V_per_m2": 6.52, "asymmetry": 0.17, "isotope": "101Ru", "quadrupole_coupling_size_MHz": 72.5, "highest_NQR_line_MHz": 21.6}}}, "ground_state": {"method": "r²SCAN", "program": "dft", "energy_above_hull_meV_per_atom": 37, "magnetic_order": "none"}, "notes_on_the_results": {"notes": ["At Ti and Ru, a coarser mesh of k-points may change the gradient by up to a quarter, or by 0.04 × 10²¹ V/m² where it is small."]}, "run_times": {"this_property": ["r²SCAN single point with electric field gradients, 2 runs (4 atoms): 13 s (6,000 k-points) and 30 s (15,552 k-points) on 16 vCPUs (AMD EPYC)."]}}